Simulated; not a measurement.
{"formula": "OsSbTe", "space_group": "P2_1/c", "property": "lattice thermal conductivity", "of": {"temperature_K": 600}, "method": {"name": "the phonons' Boltzmann equation with three-phonon, four-phonon and isotope scattering, and wave-like tunnelling between branches, on forces from r²SCAN", "program": "The DFT code, phono3py 4.13 and FourPhonon 1.3, with our own scripts for the force constants", "known_error": "In our test of r²SCAN near 300 K on 44 crystals that are bonded in three dimensions, it lay typically 13% above single crystals' measured values and 50% above polycrystals', and one in ten was off by a factor of 2."}, "notes": ["The conductivity is a mean over directions, for the perfect lattice as it is at 0 K, whether or not that survives to this temperature.", "The force constants were fitted to the forces in 118 randomly displaced supercells, with Born charges found by perturbation theory with r²SCAN.", "The strongest bonds set the cubic forces' share, which says little of a loosely held atom.", "The carriers' medians are weighted by the heat that each mode carries, and that of the free path needn't be the product of the other two. These medians follow whichever modes still carry the heat, so more scattering can raise them.", "Branches are counted from the lowest at each wavevector.", "The phonons' mesh has 729 wavevectors, and a listed mode's share of the heat is that of all its equivalent wavevectors together. The modes nearest Γ also stand for the longer waves that the mesh misses, so their shares, and those of the lowest frequencies, depend on the mesh.", "Tunnelling between branches is in the conductivity, and is left out of the shares of the heat and of the medians.", "The grains' walls are taken to scatter every phonon.", "The crystal is taken as perfectly ordered, and any mixing of its elements on one kind of site, as in a solid solution, would usually lower the conductivity, and greatly if their masses differ widely.", "Wavevectors q are in the reciprocal axes of the conventional cell.", "The values leave out spin–orbit coupling."], "caution": "The crystal's structure or ground state is in some doubt; see the notes after the results.", "structure": {"cell": {"a": 6.663, "b": 6.564, "c": 6.734, "beta": 113.63}, "sites": [["Os", "4e", 0.2238, 0.0009, 0.2051], ["Sb", "4e", 0.3598, 0.1391, 0.6154], ["Te", "4e", 0.1534, 0.6345, 0.318]], "relaxed_in": "r²SCAN", "starting_structure": "a calculated one from the Materials Project"}, "values": {"conductivity_W_per_m_K": 10, "conductivity_by_axis_W_per_m_K": {"a": 10, "b": 9.9, "c": 10}, "principal_conductivities_W_per_m_K": [9.9, 9.9, 10], "isotopically_pure_conductivity_W_per_m_K": 10, "conductivity_in_100_nm_grains_W_per_m_K": 6.5, "frequency_below_which_heat_is_carried_in_100_nm_grains_cm-1": {"50%": 83, "90%": 142}, "percent_of_heat_by_the_lowest_three_branches_in_100_nm_grains": 53, "lattice_thermal_diffusivity_mm2_per_s": 5.5, "isochoric_heat_capacity_MJ_per_m3_K": 1.82, "heat_carriers": {"median_free_path_nm": 40, "median_speed_km_per_s": 2.4, "median_lifetime_ps": 17, "percent_of_heat_capacity_that_carries_half_the_heat": 3.1}, "frequency_below_which_heat_is_carried_cm-1": {"50%": 71, "90%": 134}, "percent_of_heat_by_frequency_cm-1": {"0 to 20": 5, "20 to 40": 19, "40 to 60": 15, "60 to 80": 20, "80 to 100": 14, "100 to 120": 10, "120 to 140": 9, "140 to 160": 4, "over 160": 3}, "percent_of_heat_by_branch": {"1": 25, "2": 18, "3": 21, "4": 4, "5": 5, "6": 3, "7 to 36": 23}, "modes_that_carry_the_most_heat": [{"branch": 3, "at": "q = (1/9, 0, −1/9)", "equivalent_wavevectors": 2, "frequency_cm-1": 30, "speed_km_per_s": 4.5, "lifetime_ps": 90, "percent_of_heat": 1.4}, {"branch": 3, "at": "q = (0, 0, 1/9)", "equivalent_wavevectors": 2, "frequency_cm-1": 29, "speed_km_per_s": 4.8, "lifetime_ps": 79, "percent_of_heat": 1.4}, {"branch": 3, "at": "q = (1/9, 0, 0)", "equivalent_wavevectors": 2, "frequency_cm-1": 29, "speed_km_per_s": 4.7, "lifetime_ps": 68, "percent_of_heat": 1.2}, {"branch": 1, "at": "q = (0, 1/9, 0)", "equivalent_wavevectors": 2, "frequency_cm-1": 14, "speed_km_per_s": 2.5, "lifetime_ps": 230, "percent_of_heat": 1.1}, {"branch": 3, "at": "q = (0, 1/9, 0)", "equivalent_wavevectors": 2, "frequency_cm-1": 30, "speed_km_per_s": 5.2, "lifetime_ps": 54, "percent_of_heat": 1.1}, {"branch": 1, "at": "q = (1/9, 1/9, −1/9)", "equivalent_wavevectors": 4, "frequency_cm-1": 24, "speed_km_per_s": 2.9, "lifetime_ps": 92, "percent_of_heat": 1.0}, {"branch": 1, "at": "q = (1/9, 0, 0)", "equivalent_wavevectors": 2, "frequency_cm-1": 15, "speed_km_per_s": 2.5, "lifetime_ps": 200, "percent_of_heat": 1.0}, {"branch": 2, "at": "q = (1/9, 1/9, −1/9)", "equivalent_wavevectors": 4, "frequency_cm-1": 25, "speed_km_per_s": 2.9, "lifetime_ps": 88, "percent_of_heat": 1.0}], "heat_capacity_weighted_anharmonic_linewidth_percent_of_frequency": 0.43, "cubic_forces_at_classical_thermal_displacements_percent_of_harmonic": 16, "four_phonon_percent_of_heat_carrying_phonons_scattering": 7, "tunnelling_percent_of_conductivity": 1}, "ground_state": {"method": "r²SCAN", "program": "dft", "energy_above_hull_meV_per_atom": 0, "magnetic_order": "none"}, "notes_on_the_results": {"notes": ["The direction of the lowest principal value lies 31° from the normal to b and c.", "The conductivity would be 9% higher without four-phonon scattering, and 1% lower in the relaxation-time approximation.", "Our own correction for the longest sound waves, which phono3py's mesh samples poorly, gives 8% of the conductivity.", "By the fitted force constants, the lowest optical mode at Γ is 84 cm⁻¹, with 40% of its kinetic energy on Te, 39% on Sb and 21% on Os; and the lowest mode of the waves that double the cell, at q = (1/2, 0, 0), is 58 cm⁻¹, moving the atoms mostly along c, with 42% of its kinetic energy on Os, 36% on Te and 22% on Sb. A mode can be low because its atoms are heavy, so these shares needn't show which atom is held most loosely.", "A separate calculation of its harmonic spectrum, by frozen waves, found no imaginary mode at its own wavevectors.", "The remaining notes are on the crystal's structure and ground state.", "Without spin–orbit coupling, a narrow gap in r²SCAN of a compound of Sb, Te, Hg or Tl can be too wide as well as too narrow."]}, "run_times": {"this_property": ["Drawing of randomly displaced supercells: 1 s on 4 vCPUs (AMD EPYC).", "r²SCAN single point, 102 runs: from 9 s (48 atoms, 2×2×2 k-mesh) to 55 s (60 atoms, 9 k-points) on 16 vCPUs, summing to 44 min.", "r²SCAN single point, 20 runs (36 atoms): from 24 s (2×2×2 k-mesh) to 52 s (9 k-points) on 4 vCPUs (Intel Xeon), summing to 14 min.", "r²SCAN DFPT permittivity and Born charges with their ground state (12 atoms, 96 k-points, further k-points of its own for the field's response): 29 s on 16 vCPUs (AMD EPYC).", "phono3py and FourPhonon, phonon Boltzmann transport with three-phonon scattering and randomly sampled four-phonon processes, after a fit of force constants to given forces (12 atoms, 729 three-phonon q-points): 7.0 min on 16 vCPUs (AMD EPYC).", "Together these used 15 vCPU-hours."]}}